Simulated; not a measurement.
{"material": "amorphous Sb₁₂Se₈₈", "family": "infrared chalcogenide glasses", "design": {"base": "Se", "second": "Sb", "second_percent": 12, "third": null, "third_percent": 0, "fourth": null, "fourth_percent": 0}, "nominal_atomic_percent": {"Sb": 12.0, "Se": 88.0}, "method": "One cell of this glass. A learned potential (a NEP) made a melt of about 100 atoms at 1400 K. The DFT code then cooled it on r²SCAN+rVV10's own forces, from 1200 to 300 K at 14 K/ps under 0.3 GPa, at Γ, with large-core PAW datasets, a cutoff of 300 eV, a smearing of 0.15 eV, steps of 10 fs and a loose convergence of the electrons. It then relaxed the atoms and the volume at 0 K, with its usual datasets. One cell's values scatter about the glass's. The load was chosen to bring six trial glasses near their measured densities when a learned potential cooled them. So fast a quench leaves more disorder than a real glass has, and the composition may really crystallise or unmix. The DFT code calculated the cells in r²SCAN+rVV10 at Γ, without spin. A cell counts as relaxed if no force is over 0.15 eV/Å. A learned potential proposes how the ions follow a strain or a field, and directions in which it slides are pinned. That can leave one cell's modulus a fifth too high. The moduli are Voigt's averages, an upper bound. Neighbours are counted within 0.4 Å of the sum of their covalent radii but not across four-membered rings, and their means are over the atoms. The mean bond length averages each kind of bond's median. The formation energy is from the elements' crystals, in the same build and at the same cutoff but on their own k-meshes, with no correction. The electrons' responses are plain r²SCAN's. ε∞ and the Born charges are by perturbation theory, on a shifted 2×2×2 mesh. The spectrum is the DFT code's, of independent electrons on a 2×2×2 mesh, with the empty bands raised by HSE06's shift. Tauc's line is fitted where α is 100,000 to 400,000 per cm. The index is at 1550 nm, from that spectrum alone. The index leaves out the defects' absorption, below the Tauc gap or under 0.25 eV in r²SCAN. From that cut up to the foot of the range of Tauc's fit, or to 0.2 eV above the cut if that is higher, ε₂ is capped by a curve of Tauc's form, (1 − cut/E)², which is scaled to meet the spectrum there, so that ε₂ falls to zero with no step. That shape is a choice. The cut, and the share of ε₂ that the cap keeps, are the whole glass's. A nearly gapless cell's index can be a fifth from the others'.", "check_against_measurements": "None of these values has been checked against measurements.", "atoms_in_the_cell": {"Sb": 12, "Se": 88}, "density_g_per_cm3": 4.469, "youngs_modulus_gpa": null, "mean_coordination": 2.12, "mean_bond_length_angstrom": 2.441, "formation_energy_ev_per_atom": 0.002, "static_dielectric_constant": 9.694, "refractive_index": 2.713, "tauc_gap_ev": 1.569, "bulk_modulus_gpa": null, "shear_modulus_gpa": null, "electronic_dielectric_constant": 7.637, "hse06_gap_between_levels_at_gamma_ev": 1.783, "failures": [], "structure_relaxed_by_dft": {"cubic_cell_side_angstrom": 14.621, "positions_angstrom": {"Sb": [[10.459, 6.816, 8.355], [2.666, 5.154, 9.468], [14.495, 4.241, 11.295], [11.9, 1.654, 0.427], [1.666, 14.289, 4.248], [3.928, 7.14, 6.054], [13.138, 0.556, 11.624], [9.047, 3.277, 9.259], [1.627, 11.306, 8.826], [13.051, 12.345, 6.193], [10.435, 14.229, 8.838], [0.808, 2.568, 7.035]], "Se": [[8.157, 8.512, 3.211], [5.472, 14.255, 3.441], [3.577, 14.037, 0.218], [8.845, 0.341, 2.613], [8.524, 1.139, 7.955], [13.193, 12.798, 10.398], [5.244, 2.91, 9.841], [6.022, 4.949, 13.465], [8.691, 6.75, 10.278], [4.816, 1.857, 3.732], [9.225, 3.115, 13.559], [11.889, 5.843, 13.695], [7.741, 11.074, 8.348], [6.498, 2.957, 2.449], [10.605, 11.814, 1.286], [1.594, 10.492, 6.287], [2.114, 12.076, 12.259], [13.854, 13.536, 4.029], [0.767, 9.087, 9.848], [9.7, 10.338, 7.279], [5.257, 13.977, 8.761], [4.804, 8.517, 13.732], [12.19, 2.419, 5.049], [5.934, 6.978, 12.315], [9.752, 4.654, 7.153], [14.304, 0.646, 0.554], [11.872, 10.484, 4.661], [5.582, 6.667, 2.501], [7.282, 14.072, 11.868], [12.996, 6.72, 4.249], [2.686, 8.754, 12.729], [6.824, 13.72, 5.282], [13.143, 3.778, 6.705], [14.575, 0.128, 7.691], [12.036, 7.368, 11.878], [14.603, 6.894, 2.543], [8.198, 8.896, 0.879], [7.62, 14.524, 14.136], [2.324, 11.158, 1.978], [4.276, 8.454, 9.614], [7.002, 12.499, 0.571], [3.112, 4.741, 6.931], [3.399, 6.236, 1.481], [4.88, 12.131, 14.274], [5.679, 7.777, 7.863], [4.107, 10.823, 9.502], [10.174, 11.721, 3.608], [7.635, 10.602, 10.667], [3.725, 0.713, 12.947], [13.11, 3.413, 3.099], [11.172, 0.227, 2.488], [1.813, 2.798, 10.365], [8.866, 12.31, 11.668], [11.325, 4.423, 2.002], [13.213, 8.481, 6.909], [13.637, 10.327, 13.132], [8.392, 2.457, 3.658], [9.208, 8.162, 6.529], [10.936, 13.855, 6.321], [11.054, 0.112, 13.055], [6.726, 4.245, 8.599], [8.089, 4.851, 14.608], [0.283, 12.104, 13.839], [5.5, 5.654, 4.573], [0.134, 10.674, 2.791], [5.178, 12.826, 6.737], [4.217, 1.459, 8.296], [7.204, 10.511, 4.025], [11.198, 3.97, 12.435], [1.153, 7.263, 13.721], [4.975, 9.967, 4.678], [2.006, 13.904, 6.821], [2.681, 2.666, 1.005], [9.928, 8.334, 11.553], [0.094, 5.752, 9.229], [1.822, 5.202, 12.803], [10.414, 9.57, 0.569], [10.955, 6.5, 3.209], [0.652, 2.723, 14.467], [1.223, 2.195, 4.494], [12.087, 1.573, 9.442], [3.724, 9.44, 2.732], [2.508, 4.424, 2.6], [14.013, 8.891, 1.469], [11.96, 11.394, 11.764], [0.881, 8.263, 6.498], [13.209, 9.49, 9.149], [2.148, 14.213, 11.42]]}}, "notes_on_the_results": {"why_null": "Values of youngs_modulus_gpa, bulk_modulus_gpa and shear_modulus_gpa that aren't known to be sound are left out."}, "run_times": ["melt and quench on a learned NEP in LAMMPS, and an anneal on PET-MAD-S 1.6, of which only 4 hot melts are used here, 6 runs (100 atoms): 1,004 to 1,063 s each on 4 vCPUs (AMD EPYC).", "r²SCAN+rVV10 dynamics in the DFT code, for one of a quench's four stages, 16 runs (100 atoms): 173 to 246 s each on one H100.", "r²SCAN+rVV10 relaxation, 4 runs (100 atoms): 275 to 659 s each on 8 vCPUs (Intel Xeon).", "r²SCAN optical spectrum and HSE06 levels in the DFT code, 4 runs (100 atoms): 208 to 328 s each on 16 vCPUs (AMD EPYC, Intel Xeon).", "r²SCAN+rVV10 elastic constants in the DFT code, with the ions' moves proposed by the learned potential PET-MAD-S 1.6, 4 runs (100 atoms): 147 to 563 s each on 16 vCPUs (AMD EPYC, Intel Xeon).", "r²SCAN response to a field in the DFT code, 4 runs (100 atoms): 20 to 34 s each on one H100.", "r²SCAN+rVV10 force constants in the DFT code, along moves proposed by the learned potential PET-MAD-S 1.6, 4 runs (100 atoms): 104 to 272 s each on 16 vCPUs (AMD EPYC, Intel Xeon)."]}